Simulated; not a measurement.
{"formula": "HgTe", "space_group": "F-43m", "property": "dilute substitutional solute", "of": {"solute": "Hf"}, "method": {"name": "r²SCAN+rVV10 supercell, relaxed in a fixed cell and corrected for its strain", "program": "dft", "known_error": "In pure non-magnetic metals, plain r²SCAN missed 22 measured heats of solution by 0.13 eV on average and up to 0.5, 32 changes of volume by 0.6 Å³ and up to 3.8, with transition metals' the worst, and 18 bindings with a vacancy by 0.07 eV and up to 0.2, and all three heats at saturation were 0.3 to 0.7 eV too high; no compound was checked."}, "notes": ["One atom of Hf took the place of one of Hg or Te in a supercell of 54 atoms that repeats every 13.8 Å, and the atoms were relaxed in the fixed cell. Each of two unlike sites was calculated.", "No site between the atoms was calculated. Each relaxation kept its starting symmetry, so a lower form with less would have been missed. Zero-point motion and the entropy of vibrations are left out.", "The values leave out spin–orbit coupling."], "caution": "Some of these results are doubtful; see the notes after them.", "structure": {"cell": {"a": 6.526}, "sites": [["Hg", "4a", 0, 0, 0], ["Te", "4c", 0.25, 0.25, 0.25]], "relaxed_in": "r²SCAN+rVV10", "starting_structure": "a measured one from the Crystallography Open Database"}, "values": {"heat_of_solution_from_its_element_eV": null, "heat_of_solution_at_saturation_eV": null, "change_of_volume_Å3_per_solute_atom": null}, "ground_state": {"method": "r²SCAN+rVV10", "program": "dft", "energy_above_hull_meV_per_atom": 0, "magnetic_order": "none"}, "notes_on_the_results": {"notes": ["With the Hf on Hg, a check fails. The electrons or holes that it frees crowd the bands of so small a supercell, which can make its energy far too high. So the numbers below are only as calculated, and none counts as a value.", "Its heat of solution on Hg is −0.04 eV, counted from hcp Hf (space group P6_3/mmc), so dissolving it gives off heat. That is for the growth of the host that favours the solute most, with a chemical potential, counted from the element at 0 K, of −0.32 eV for Hg, in equilibrium with elemental Te. It would be 3.72 eV on Te, in the growth that favours each. At saturation the heat on Hg is 2.58 eV, with chemical potentials, counted from the elements at 0 K, of −2.30 eV for Hf and 0.00 eV for Hg, in equilibrium with elemental Hg and solid HfTe₂ from the Materials Project. The higher that is, the less dissolves.", "Relaxing moves the nearest atoms: 4 Te by 0.08 Å inwards on average. By the cell's stress and the host's bulk modulus, each atom of Hf would swell the crystal by 21.4 Å³, or 62% of a mean atom's volume. For the fixed cell's strain, 0.02 eV has been taken off its energy there. For so large a misfit, larger cells changed the heats by up to 0.2 eV in our tests. No moment was put on the solute.", "Only the neutral solute was calculated. The host's bands only touch or overlap slightly, so the real crystal may have a gap, and a charged solute may then cost less.", "The remaining notes are on the crystal's structure and ground state.", "The ground state's bands, in r²SCAN+rVV10, touch or overlap only slightly, and that functional can close a real gap."]}, "run_times": {"this_property": ["Choice of a supercell: 4 s on 16 vCPUs (AMD EPYC).", "r²SCAN+rVV10 single point, 3 runs (2 atoms, 15×15×15 k-mesh): 7 to 9 s each on 4 vCPUs (AMD EPYC), summing to 23 s.", "r²SCAN+rVV10 single point, 2 runs (54 atoms, 5×5×5 k-mesh): 87 s to 2.3 min each on 16 vCPUs (AMD EPYC).", "r²SCAN+rVV10 relaxation in a fixed cell, 4 runs (54 atoms, 2×2×2 k-mesh): from 31 s (4 steps) to 48 s (5 steps) on 16 vCPUs (AMD EPYC), summing to 2.5 min.", "Together these used 1.7 vCPU-hours.", "Its runs, timed or not, include those on the perfect crystal, but not any shared ones behind its elements' energies and its competing phases."]}}